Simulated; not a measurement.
{"formula": "C12H10Br2CdN4S2", "space_group": "C2/c", "property": "orbital make-up of the electronic states", "method": {"name": "r²SCAN+rVV10, with Löwdin's projections of the states", "program": "our DFT code", "known_error": "In our tests on 61 crystals, our DFT code and VASP agreed within 0.05 eV on a centre and 1 point on a share nine times in ten, but another choice of orbitals often changes a share by 10 to 60% of itself, and typically moves a centre by 0.1 eV, or by 0.3 for an early metal's d and 0.7 for a metal's p."}, "notes": ["Our DFT code projects the states on free atoms' orbitals, made orthogonal by Löwdin's method, and our own script averages over energy, so counts and shares are approximate.", "A shell's centre is the mean energy of the middle 80% of its filled states, over all its element's atoms, and its marks are the means around their 10% and 90% points. Its count includes its share of the bonds, so a formally empty shell has one too.", "In our tests against measurement (in arXiv:1505.05245 and arXiv:2007.11150), r²SCAN put the d states of Zn and Cd 1.6 to 3.2 eV too high.", "Energies are from the valence-band top, and states are counted down to −12 eV, or −17 for Cd 4d. A shell may have gaps between its marks, so its centre is a mean and needn't be a level. Weight in a distant band can pull a mark far out, and the centre too.", "The shares of the highest filled and the lowest empty state are means over any states that are degenerate with them. Those within 0.3 eV can differ, since a flatter band nearby can outweigh that state.", "The rest of the states lies in shells that aren't named, such as most elements' outer s, or in no orbital, as between the atoms. Most metals' empty p shells aren't projected on, so their neighbours' counts and shares take in part of that weight.", "These states are calculated without spin–orbit coupling, which would split Br 4p.", "The remaining notes are on the crystal's structure and ground state.", "The gap in r²SCAN+rVV10 is typically 20 to 30% too narrow, by our tests."], "caution": "Some of these results are doubtful; see the notes after them.", "values": {"filled_shells": {"Cd 4d": {"electrons_per_atom": 10.0, "centre_eV": -7.42, "lower_mark_eV": -7.6, "upper_mark_eV": -6.9}, "C 2p": {"electrons_per_atom": 2.5, "centre_eV": -5.46, "lower_mark_eV": -9.1, "upper_mark_eV": -2.5}, "N 2p": {"electrons_per_atom": 3.3, "centre_eV": -4.61, "lower_mark_eV": -9.5, "upper_mark_eV": -0.9}, "H 1s": {"electrons_per_atom": 0.6, "centre_eV": -6.99, "lower_mark_eV": -10.3, "upper_mark_eV": -4.6}, "S 3p": {"electrons_per_atom": 4.4, "centre_eV": -2.15, "lower_mark_eV": -6.2, "upper_mark_eV": -0.2}, "Br 4p": {"electrons_per_atom": 5.7, "centre_eV": -1.63, "lower_mark_eV": -3.2, "upper_mark_eV": -0.7}}, "shares_within_0.3_eV_of_the_valence_band_top_percent": {"S 3p": 57, "N 2p": 22, "Br 4p": 16, "C 2p": 2, "Cd 4d": 1, "the rest": 1}, "shares_within_0.3_eV_of_the_conduction_band_bottom_percent": {"C 2p": 72, "N 2p": 24, "S 3p": 1, "the rest": 3}, "shares_of_the_highest_filled_state_percent": {"S 3p": 58, "N 2p": 20, "Br 4p": 17, "Cd 4d": 3, "C 2p": 1, "the rest": 1}, "shares_of_the_lowest_empty_state_percent": {"C 2p": 73, "N 2p": 23, "the rest": 3}}, "structure": {"cell": {"a": 11.811, "b": 18.169, "c": 7.158, "beta": 99.22}, "sites": [["Cd", "4e", 0, 0.0511, 0.25], ["C", "4e", 0, 0.5498, 0.25], ["C", "4e", 0, 0.6309, 0.25], ["C", "8f", 0.097, 0.4345, 0.2298], ["C", "8f", 0.0999, 0.2541, 0.7999], ["C", "8f", 0.099, 0.4896, 0.7279], ["C", "8f", 0.1023, 0.3298, 0.8001], ["C", "8f", 0.1411, 0.2124, 0.3209], ["N", "4e", 0, 0.3992, 0.25], ["N", "4e", 0, 0.781, 0.25], ["N", "8f", 0.1317, 0.267, 0.2325], ["H", "4e", 0, 0.3422, 0.25], ["H", "4e", 0, 0.8375, 0.25], ["H", "8f", 0.1698, 0.4001, 0.2156], ["H", "8f", 0.1753, 0.2202, 0.8366], ["H", "8f", 0.1778, 0.4624, 0.7074], ["H", "8f", 0.1835, 0.3573, 0.8439], ["S", "8f", 0.1568, 0.1361, 0.4459], ["Br", "8f", 0.1319, 0.0595, 0.948]], "relaxed_in": "r²SCAN+rVV10", "starting_structure": "a measured one from the Crystallography Open Database"}, "ground_state": {"method": "r²SCAN+rVV10", "program": "our DFT code", "energy_above_hull_meV_per_atom": 236, "magnetic_order": "none"}, "notes_on_the_results": {"notes": ["What a shell has below the lowest energy that is counted, as in the 2s bands of N, O and F, is left out, so its count can be short. That limit may run through a band here, so the marks and centres of H 1s may depend on it."]}, "run_times": {"this_property": ["Our DFT code, r²SCAN+rVV10 single point with density of states (62 atoms, 36 k-points, 288-point k-mesh for the density of states): 2.3 min on 16 vCPUs (AMD EPYC)."]}}